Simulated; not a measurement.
{"formula": "Zn2NCl", "space_group": "I-42d", "property": "relaxed structure and formation energy", "method": {"name": "r²SCAN", "program": "dft", "known_error": "On compounds other than oxides and halides in our tests, it missed measured formation enthalpies by 0.06 eV per atom and volumes by 1.6% on average. Its competing phases and elements may have used any of our builds. Put on one zero, their energies agreed within 0.13 meV per atom in nine of ten, but about one magnetic run in fifty ended in another state."}, "notes": ["A learned potential took the relaxation's first steps, and DFT finished it. No distortion of lower symmetry was looked for, except any that an order of spins or orbitals brings, so the crystal may be unstable against one.", "The hull is built from a list of measured and predicted phases of these elements, in the same method. Most of those were relaxed by a learned potential and then loosely by DFT, which in a few left the potential's cell as it was.", "The formation energy is relative to hcp Zn, N₂ molecules and Cl₂ molecules.", "The gap in r²SCAN is typically 20 to 30% too narrow, by our tests."], "values": {"formation_energy_eV_per_atom": -0.631, "energy_above_hull_meV_per_atom": 14, "cohesive_energy_eV_per_atom": 2.89, "band_gap_eV": 2.24, "gap_is_direct": true, "least_direct_gap_eV": 2.24, "density_g_per_cm3": 4.56, "volume_Å3_per_atom": 16.41, "magnetic_order": "none", "dimensions_of_bonding": 3, "is_polar": false, "nearest_neighbours_Å": {"Zn–N": 1.9, "Zn–Cl": 2.63}, "neighbours": {"Zn": "2 N at 1.90 Å (139° apart) and 2 Cl at 2.63 Å [ZnN₂Cl₂, with angles of 85, 102, 108 and 139°]", "N": "4 Zn at 1.90 Å", "Cl": "4 Zn at 2.63 Å"}, "shortest_distances_of_other_pairs_Å": {"Zn–Zn": 2.93}, "lowest_mixture_of_other_formulas": [{"formula": "Zn3N2", "space_group": "Ia-3", "share_of_atoms": 0.625, "formation_energy_eV_per_atom": -0.029, "structure_is_from": "the Materials Project"}, {"formula": "ZnCl2", "space_group": "I-42d", "share_of_atoms": 0.375, "formation_energy_eV_per_atom": -1.381, "structure_is_from": "the Materials Project"}], "energy_above_that_mixture_meV_per_atom": -95}, "measured": ["Measured on Zn2NCl (Pna21): band gap 3.21 eV."], "structure": {"cell": {"a": 5.214, "c": 9.658}, "sites": [["Zn", "8d", 0.1278, 0.25, 0.125], ["N", "4a", 0, 0, 0], ["Cl", "4b", 0, 0, 0.5]], "relaxed_in": "r²SCAN", "before_relaxation": {"source": "a calculated one from the Open Quantum Materials Database", "space_group": "I-42d", "cell": {"a": 5.262, "c": 9.741}, "sites": [["Zn", "8d", 0.1277, 0.25, 0.125], ["N", "4a", 0, 0, 0], ["Cl", "4b", 0, 0, 0.5]]}}, "notes_on_the_results": {"notes": ["Through its 2 N and 2 Cl, Zn shares corners with 12 Zn (Zn–N/Cl–Zn 101 to 125°).", "The crystal lies 14 meV per atom above another structure of this formula, one from the Materials Project in space group Pna2_1. That structure has a formation energy of −0.645 eV per atom and 16.8 Å³ per atom, and is listed with 16 atoms in its primitive cell. On its own mesh of k-points, that structure's gap is 2.6 eV in r²SCAN. The Materials Project or the COD lists a sample in that space group.", "No moments survive from a start with parallel spins.", "The band gap is direct, at Γ."]}, "run_times": {"relaxation_and_ground_state": ["The learned potential PET-MAD, first guess at the structure, which DFT may not use (8 atoms): 9 s on 4 vCPUs (AMD EPYC).", "r²SCAN single point, 2 runs (8 atoms): 10 s (288 k-points) and 14 s (75 k-points, spin-polarised) on 4 vCPUs (Intel Xeon).", "r²SCAN relaxation (8 atoms, 75 k-points, 5 steps): 10 s on 4 vCPUs (Intel Xeon).", "r²SCAN single point with band energies, 2 runs (8 atoms, 75 k-points): 6 s (bands at 3 k-points) and 15 s (bands at 61 k-points) on 4 vCPUs (Intel Xeon).", "Together these used 4.3 vCPU-minutes."]}}